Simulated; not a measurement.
{"formula": "Y2Mo0.25Ti1.75O7", "space_group": "Fd-3m", "property": "random alloy", "of": {"alloy": "Y2(Mo1-xTix)2O7", "x": 0.875}, "method": {"name": "r²SCAN+U (U = 2.7 eV on Mo and 1.4 eV on Ti) on a special quasirandom cell of 88 atoms, at 0 K and without the entropy of mixing; the gap is HSE06's without spin–orbit coupling, from that cell's highest filled level to its lowest empty one", "program": "The DFT code, and icet 4.0 for the arrangement", "known_error": "In our one test on a magnet of a 4d or 5d metal HSE06's gap was about 2 eV wider than the measured one, and in 44 magnetic insulators of 3d metals it missed by 0.7 eV on average."}, "notes": ["The gap is that of one small arrangement, whose outermost levels may lie on a few atoms, so it can differ in a larger cell.", "In our tests two codes' mixing energies differed by up to 1.3 meV per atom, which here would be 0.07 eV in the interaction parameter.", "r²SCAN+U can choose the wrong magnetic order for an end member, or give one to a crystal that really has none.", "The cell holds only 2 Mo atoms, so it is a rough stand-in for a random alloy.", "The distances are means over each shared site's 6 nearest atoms.", "The formation energy is relative to hcp Y (ferromagnetic in r²SCAN, unlike the real metal; the moments lower that metal by about 40 meV per Y atom), Mo's fitted energy, Ti's fitted energy and O₂'s fitted energy."], "values": {"band_gap_eV": 1.84, "mixing_energy_meV_per_atom": 2.3, "interaction_parameter_eV_per_shared_site": 0.118, "formation_energy_eV_per_atom": -3.585, "net_spin_moment_μB_per_atom": 0.05, "mean_sizes_of_spin_moments_in_atomic_spheres_μB": {"Mo": 1.1}, "density_g_per_cm3": 5.08, "volume_Å3_per_atom": 11.81, "volume_above_vegards_law_percent": 0.0, "mean_nearest_neighbour_distances_Å": {"Mo–O": 2.03, "Ti–O": 1.96}}, "structure": {"origin_choice": 2, "cell": {"a": 10.128}, "sites": [["Y", "16c", 0, 0, 0], [{"Mo": 0.125, "Ti": 0.875}, "16d", 0.5, 0.5, 0.5], ["O", "8a", 0.125, 0.125, 0.125], ["O", "48f", 0.419, 0.125, 0.125]], "relaxed_in": "r²SCAN+U", "starting_structure": "one between the relaxed Y2Mo2O7 and Y2Ti2O7, both begun in the structure of Y2Mo2O7, which is a measured one from the Crystallography Open Database"}, "ground_state": {"method": "r²SCAN+U", "program": "dft", "energy_above_hull_meV_per_atom": 2}, "notes_on_the_results": {"notes": ["The cell's spins were started in the ferromagnetic order that was found for Y2Mo2O7, with its ions' orbitals filled as in the end members. No other start was tried, so a lower state may exist, and a real alloy's spins may be disordered. The mixing energy is taken from each end member's own lowest state, which for Y2Ti2O7 has no moments.", "The structure is the supercell's average, in Y2Mo2O7's symmetry, and the atoms lie up to 0.14 Å from its sites. A learned potential took the relaxation's first steps, and DFT finished it."]}, "run_times": {"this_property": ["r²SCAN+U single point (22 atoms, 4×4×4 k-mesh, spin-polarised): 73 s on 4 vCPUs (AMD EPYC 7571).", "r²SCAN+U search for the lowest filling of the orbitals, 3 runs (22 atoms, 2×2×2 k-mesh, spin-polarised, light settings): 8 s to 5.0 min each on 4 vCPUs, summing to 6.7 min.", "r²SCAN+U single point, 16 runs: from 9 s (22 atoms, 4×4×4 k-mesh, light settings) to 3.3 min (44 atoms, 32 k-points, spin-polarised, light settings) on 4 vCPUs, summing to 13 min.", "r²SCAN+U single point (44 atoms, 32 k-points, spin-polarised, light settings): 63 s on 16 vCPUs (Intel Xeon).", "r²SCAN+U relaxation, 2 runs (spin-polarised): 20 s (22 atoms, 4×4×4 k-mesh, 5 steps) and 5.1 min (44 atoms, 24 k-points, 9 steps) on 4 vCPUs (AMD EPYC).", "r²SCAN+U relaxation, 6 runs (spin-polarised): from 4 s (22 atoms, 5×5×5 k-mesh, 2 steps) to 11 s (44 atoms, 108 k-points, 2 steps) on one H100 GPU, summing to 40 s.", "r²SCAN+U relaxation (22 atoms, 4×4×4 k-mesh, spin-polarised, 8 steps): 20 s on 16 vCPUs (Intel Xeon 6975P-C).", "r²SCAN+U single point with band energies (22 atoms, 6×6×6 k-mesh, bands at 82 k-points, spin-polarised): 25 s on 16 vCPUs (AMD EPYC).", "r²SCAN+U single point with band energies (22 atoms, 6×6×6 k-mesh, bands at 29 k-points, spin-polarised): 4 s on one H100 GPU.", "The learned potential PET-MAD, first guess at the structure, which DFT may not use (22 atoms): 12 s on 4 vCPUs (AMD EPYC).", "r²SCAN+U single point, 2 runs (22 atoms, spin-polarised): 16 s (3×3×3 k-mesh) and 24 s (4×4×4 k-mesh) on 4 vCPUs (AMD EPYC).", "r²SCAN+U single point (88 atoms, 45 k-points, spin-polarised): 5.4 min on 16 vCPUs (AMD EPYC).", "r²SCAN+U relaxation, 3 runs: from 9 s (22 atoms, 4×4×4 k-mesh, 5 steps) to 8.2 min (88 atoms, 3×3×3 k-mesh, spin-polarised, 8 steps) on 16 vCPUs (AMD EPYC), summing to 8.5 min.", "r²SCAN+U relaxation (22 atoms, 3×3×3 k-mesh, 5 steps): 16 s on 4 vCPUs (AMD EPYC).", "r²SCAN+U single point with band energies, 4 runs: from 8 s (22 atoms, 144 k-points, bands at 11 k-points) to 7.9 min (88 atoms, 45 k-points, bands at 37 k-points, spin-polarised) on 16 vCPUs (AMD EPYC), summing to 16 min.", "The learned potential PET-OMat, relaxations of the shaken end members, with the choice of their supercell (88 atoms): 1.9 min on 4 vCPUs (AMD EPYC).", "icet and the learned potential PET-OMat, search for a special quasirandom structure, and its relaxation to start DFT from (88 atoms): 63 s on 4 vCPUs (Intel Xeon).", "HSE06 single point, 2 runs (88 atoms, 8 k-points, spin-polarised): 3.6 to 3.8 min each on 32 vCPUs (AMD EPYC).", "PBEsol+U single point, 2 runs (88 atoms, 4 k-points, spin-polarised): 24 to 25 s each on 16 vCPUs (AMD EPYC).", "PBEsol+U search for the lowest filling of the orbitals (88 atoms, 4 k-points, spin-polarised, light settings): 16 min on 16 vCPUs (AMD EPYC).", "Together these used 19 vCPU-hours and 44 s of an H100.", "Its runs, timed or not, include those on its pure end members."]}}